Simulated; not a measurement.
{"formula": "C10H6O2N2F6", "space_group": "P-1", "property": "band gap", "method": {"name": "HSE06, without phonons or spin–orbit coupling, but for the values that name the coupling", "program": "dft", "known_error": "In our tests on crystals of molecules or rare-gas atoms, HSE06's gap was 2 to 4.6 eV narrower than our G₀W₀'s and 3.8 narrower than one measured band gap, though 0.3 above one edge of absorption."}, "notes": ["Coordinates of k are in the reciprocal axes of the conventional cell."], "structure": {"cell": {"a": 5.079, "b": 5.027, "c": 9.766, "alpha": 93.91, "beta": 91.66, "gamma": 90.99}, "sites": [["C", "2i", 0.0192, 0.2027, 0.1047], ["C", "2i", 0.1894, 0.982, 0.9005], ["C", "2i", 0.1875, 0.7522, 0.3802], ["C", "2i", 0.2091, 0.1838, 1.0043], ["C", "2i", 0.2401, 0.5403, 0.2627], ["H", "2i", 0.1535, 0.5408, 0.7512], ["H", "2i", 0.3362, 0.9691, 0.8223], ["H", "2i", 0.37, 0.3265, 1.0056], ["O", "2i", 0.4681, 0.508, 0.229], ["N", "2i", 0.0249, 0.4072, 0.2112], ["F", "2i", 0.0673, 0.184, 0.612], ["F", "2i", 0.264, 0.6618, 0.501], ["F", "2i", 0.3272, 0.9748, 0.3632]], "relaxed_in": "r²SCAN+rVV10", "starting_structure": "a measured one from the Crystallography Open Database"}, "values": {"band_gap_eV": 4.03, "gap_type": "indirect", "valence_top_at": "zone-boundary point k = (0, 0.5, −0.5)", "conduction_bottom_at": "Γ", "least_direct_gap_eV": 4.18, "least_direct_gap_at": "Γ", "band_gap_with_spin_orbit_eV": 4.03}, "ground_state": {"method": "r²SCAN+rVV10", "program": "dft", "energy_above_hull_meV_per_atom": 213, "band_gap_eV": 3.25, "magnetic_order": "none"}, "notes_on_the_results": {"notes": ["Spin–orbit coupling doesn't change the gap in r²SCAN on this structure, and so is taken not to change HSE06's.", "The remaining notes are on the crystal's structure and ground state.", "Its volume ends 10% smaller and its cell's b ends 7% shorter than in the measured structure from which it began. The calculation leaves out thermal and zero-point expansion."]}, "run_times": {"this_property": ["HSE06 single point with band energies (26 atoms, 24 k-points, bands at 6 k-points): 17 s on 16 vCPUs (AMD EPYC).", "r²SCAN single point (26 atoms, 40 k-points): 12 s on 4 vCPUs (Intel Xeon).", "r²SCAN single point (26 atoms, 160 k-points): 9 s on 16 vCPUs (AMD EPYC).", "r²SCAN single point with band energies, 2 runs (26 atoms, 40 k-points): 7 s (bands at 44 k-points) and 12 s (bands at 142 k-points) on 16 vCPUs.", "r²SCAN+SOC single point with band energies (26 atoms, 40 k-points, with a search for the band edges over many further k-points): 12 s on 16 vCPUs (AMD EPYC).", "Together these used 16 vCPU-minutes.", "Of these, the runs added for a study of the band edges with spin–orbit coupling (methods run: r²SCAN, r²SCAN+SOC) used 11 vCPU-minutes.", "A calculation may also rest on runs that weren't added for it."]}}